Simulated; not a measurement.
{"formula": "InTaO4", "space_group": "C2/m", "property": "orbital make-up of the electronic states", "method": {"name": "r²SCAN, with Löwdin's projections of the states", "program": "our DFT code", "known_error": "In our tests on 61 crystals, our DFT code and VASP agreed within 0.05 eV on a centre and 1 point on a share nine times in ten, but another choice of orbitals often changes a share by 10 to 60% of itself, and typically moves a centre by 0.1 eV, or by 0.3 for an early metal's d and 0.7 for a metal's p."}, "notes": ["Our DFT code projects the states on free atoms' orbitals, made orthogonal by Löwdin's method, and our own script averages over energy, so counts and shares are approximate.", "A shell's centre is the mean energy of the middle 80% of its filled states, over all its element's atoms, and its marks are the means around their 10% and 90% points. Its count includes its share of the bonds, so a formally empty shell has one too.", "What a shell has below the lowest energy that is counted, as in the 2s bands of N, O and F, is left out, so its count can be short.", "Energies are from the valence-band top, and states are counted down to −12 eV, or −17 for In 5s. A shell may have gaps between its marks, so its centre is a mean and needn't be a level. Weight in a distant band can pull a mark far out, and the centre too.", "The shares of the highest filled and the lowest empty state are means over any states that are degenerate with them. Those within 0.3 eV can differ, since a flatter band nearby can outweigh that state.", "The rest of the states lies in shells that aren't named, such as most elements' outer s, or in no orbital, as between the atoms. At the lowest empty state it is so large that the named shells are a poor description. Most metals' empty p shells aren't projected on, so their neighbours' counts and shares take in part of that weight.", "These states are calculated without spin–orbit coupling, which would split In 5p and Ta 5d.", "The remaining notes are on the crystal's structure and ground state.", "In a wide-gap oxide of Ti, V, Nb, Ta, Mo or W, the gap in r²SCAN is typically 0 to 15% below the measured edge of absorption, by our tests."], "caution": "The crystal's structure or ground state is in some doubt; see the notes after the results.", "values": {"filled_shells": {"In 5s": {"electrons_per_atom": 0.5, "centre_eV": -4.97, "lower_mark_eV": -5.8, "upper_mark_eV": -2.5}, "In 5p": {"electrons_per_atom": 0.7, "centre_eV": -3.23, "lower_mark_eV": -4.7, "upper_mark_eV": -1.4}, "Ta 5d": {"electrons_per_atom": 2.3, "centre_eV": -3.32, "lower_mark_eV": -5.0, "upper_mark_eV": -1.6}, "O 2p": {"electrons_per_atom": 4.9, "centre_eV": -2.15, "lower_mark_eV": -4.6, "upper_mark_eV": -0.5}}, "shares_within_0.3_eV_of_the_valence_band_top_percent": {"O 2p": 98, "the rest": 2}, "shares_within_0.3_eV_of_the_conduction_band_bottom_percent": {"In 5s": 43, "O 2p": 12, "Ta 5d": 8, "In 5p": 3, "the rest": 35}, "shares_of_the_highest_filled_state_percent": {"O 2p": 98, "the rest": 2}, "shares_of_the_lowest_empty_state_percent": {"In 5s": 45, "O 2p": 10, "Ta 5d": 1, "In 5p": 1, "the rest": 44}}, "structure": {"cell": {"a": 13.255, "b": 3.889, "c": 6.949, "beta": 107.44}, "sites": [["In", "4i", 0.1928, 0, 0.2952], ["Ta", "4i", 0.0994, 0, 0.7135], ["O", "4i", 0.0509, 0, 0.3726], ["O", "4i", 0.1311, 0, 0.9861], ["O", "4i", 0.2465, 0, 0.6477], ["O", "4i", 0.3739, 0, 0.3069]], "relaxed_in": "r²SCAN", "starting_structure": "a calculated one from the Alexandria database"}, "ground_state": {"method": "r²SCAN", "program": "our DFT code", "energy_above_hull_meV_per_atom": 55, "magnetic_order": "none"}, "notes_on_the_results": {"notes": ["The remaining notes are on the crystal's structure and ground state.", "The crystal lies 55 meV per atom above another structure of this formula, a measured one (COD 4329321) in space group P2/c."]}, "run_times": {"this_property": ["Our DFT code, r²SCAN single point with density of states (12 atoms, 196 k-points, 2,025-point k-mesh for the density of states): 34 s on 16 vCPUs (AMD EPYC)."]}}